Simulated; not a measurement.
{"formula": "Tc6PdPt", "space_group": "P-6m2", "property": "plasma frequency and Fermi velocity", "method": {"name": "r²SCAN", "program": "The DFT code and BoltzTraP2 26.3.1", "known_error": "In our tests on 28 metals, its plasma frequencies missed the measured ones by 13% in the median and were mostly too high, most of all in the magnets Fe and FeSn, at 1.7 and 2.6 times the measured."}, "notes": ["BoltzTraP2 interpolated the bands from 976 irreducible k-points. The sums over the Fermi surface are at 300 K, without spin–orbit coupling. The plasma frequency is Drude's, unscreened. All electrons are taken to have one mean free path λ, which isn't calculated. Correlations that make electrons heavier are left out."], "structure": {"cell": {"a": 5.507, "c": 4.361}, "sites": [["Tc", "3j", 0.5094, 0.4906, 0], ["Tc", "3k", 0.8246, 0.1754, 0.5], ["Pd", "1a", 0, 0, 0], ["Pt", "1d", "1/3", "2/3", 0.5]], "relaxed_in": "r²SCAN", "starting_structure": "a calculated one from the Open Quantum Materials Database"}, "values": {"plasma_frequency_eV": 5.36, "rms_fermi_velocity_1e5_m_per_s": 6.66, "resistivity_times_mean_free_path_1e-16_ohm_m2": 12.1, "lowest_plasma_frequency_eV": 5.01, "highest_plasma_frequency_eV": 5.99, "resistivity_times_mean_free_path_along_best_axis_1e-16_ohm_m2": 9.3, "resistivity_times_mean_free_path_along_worst_axis_1e-16_ohm_m2": 14.2}, "ground_state": {"method": "r²SCAN", "program": "dft", "energy_above_hull_meV_per_atom": 0, "magnetic_order": "none"}, "notes_on_the_results": {"notes": ["The plasma frequency is 5.01 eV in the ab plane and 5.99 along c, with a root mean square of 5.36. On their own k-mesh, these sums have 0.36 states per eV and atom at the Fermi level.", "The resistivity times λ is 14.2 × 10⁻¹⁶ Ω m² in the ab plane and 9.30 along c, with a harmonic mean of 12.1."]}, "run_times": {"this_property": ["r²SCAN single point with band energies, 2 runs (8 atoms, 441 k-points): 34 s (bands at 72 k-points) and 37 s (bands at 152 k-points) on 4 vCPUs (Intel Xeon).", "r²SCAN single point with band energies, 5 runs (8 atoms, 441 k-points): from 16 s (bands at 320 k-points) to 41 s (bands at 976 k-points) on 16 vCPUs (Intel Xeon), summing to 1.9 min.", "BoltzTraP2, band interpolation and Boltzmann transport, 4 runs (8 atoms): from 10 s (9 bands, 72 irreducible k-points) to 22 s (11 bands, 976 irreducible k-points) on 4 vCPUs (AMD EPYC), summing to 58 s.", "Together these used 40 vCPU-minutes."]}}